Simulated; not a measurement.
{"formula": "Ca4GeP4", "space_group": "P4_2/nmc", "property": "point defect", "of": {"defect": "Ge on Ca's site"}, "method": {"name": "r²SCAN supercell at one k-point, searched from several starting structures in PBEsol, corrected for its size, and set against HSE06's band edges", "program": "VASP 6.6.1, with our DFT code for the band edges and the permittivity, and pydefect 0.10.1 for the correction"}, "notes": ["Charges from +2 to 0 were calculated, in a supercell of 54 atoms whose images lie 10.4 Å apart. There, at one mean-value k-point, away from Γ, VASP relaxed 13 defect structures with PBEsol, and then, with r²SCAN, the best at each charge that the defect held. A relaxation stops, often at its first step in the second functional, once it is predicted to gain under 4 meV more in the first or 8 meV in the second, and that gain is counted. One that runs out of steps may have up to 50 meV left. The size correction (after Kumagai and Oba) uses a static permittivity of 15.6 to 17.4 by axis, from our DFT code's perturbation theory with r²SCAN. That functional gives this crystal a direct gap of only 0.42 eV, so the permittivity is a rough one, from a coarse k-mesh that avoids the points of high symmetry."], "caution": "Some of these results are doubtful; see the notes after them.", "structure": {"origin_choice": 2, "cell": {"a": 8.295, "c": 6.191}, "sites": [["Ca", "8g", 0.25, 0.0184, 0.5696], ["Ge", "2a", 0.75, 0.25, 0.75], ["P", "8g", 0.25, 0.517, 0.0369]], "relaxed_in": "r²SCAN", "starting_structure": "a calculated one from the Alexandria database"}, "values": {"host_band_gap_eV": 0.81, "stable_charges": [2, 0], "further_charges_may_be_stable": true, "transition_levels": [{"charges": "+2/0", "above_valence_band_eV": 0.45, "below_conduction_band_eV": 0.35}], "formation_energy_with_fermi_level_at_valence_band_top_eV": {"+2": 0.77, "0": 1.68}, "formation_energy_with_fermi_level_in_mid_gap_eV": 1.58, "growth_for_these_energies": {"favours_the_defect": "most", "chemical_potentials_from_elements_at_0_K_eV": {"Ge": 0.0, "Ca": -1.77}, "in_equilibrium_with": ["the phases into which the crystal would decompose, in its place", "elemental Ge", "solid CaP from the Materials Project", "solid Ca₃Ge₂P₄ from the Materials Project"]}, "opposite_growth": {"chemical_potentials_from_elements_at_0_K_eV": {"Ge": 0.0, "Ca": -1.7}, "in_equilibrium_with": ["the phases into which the crystal would decompose, in its place", "elemental Ge", "solid CaP from the Materials Project", "solid Ca₅P₄ (structure by analogy)"], "adds_to_formation_energy_eV": 0.08}}, "ground_state": {"method": "r²SCAN", "program": "our DFT code", "energy_above_hull_meV_per_atom": 26, "magnetic_order": "none"}, "notes_on_the_results": {"notes": ["Aligned by the mean electrostatic potential, HSE06's valence-band top lies 0.26 eV below r²SCAN's, and its conduction-band bottom 0.12 eV above r²SCAN's, whose gap is 0.43 eV with the supercell's settings. Unless it is said below, a deep level stays put while those edges move, so its depth changes by that edge's shift.", "The level (+2/0) takes more than one electron at once (negative U), and there the charge +1 lies 0.24 eV higher by a hydrogen-like estimate.", "At a charge of +2, it has 4 P at 2.32 to 2.46 Å, where Ca had 6 P at 2.91 to 3.31 Å and 1 Ge at 2.98 Å (of which 1 Ge is now 3.77 Å away and 3 P are now 4.59 to 4.74 Å away), and lies 2.0 Å off the site. At a charge of 0, it has 3 P at 2.50 to 2.59 Å and 1 Ge at 3.00 Å, where Ca had 6 P at 2.91 to 3.31 Å and 1 Ge at 2.98 Å (of which 3 P are now 3.41 to 3.70 Å away), and lies 0.6 Å off the site.", "These energies put the crystal 21 meV per atom above its competing phases of other formulas, which is within the functional's error, so it is taken as level with them, which narrows the chemical potentials' range or fixes them.", "No run was made at a negative charge, since the search stops where PBEsol shows no level of the defect's own for more electrons, so such a state isn't ruled out.", "At a charge of +2 it has moved so far that it is really an interstitial beside a vacancy. Only the nearest neighbours are listed, so longer bonds may be left out.", "The remaining notes are on the crystal's structure and ground state.", "The crystal lies 26 meV per atom above another structure of this formula, one built by analogy with a form of Ca₄SiP₄, in space group P-43n.", "In r²SCAN, a gap as narrow as this crystal's is often half the real one, or less."], "on_the_method": {"known_error": "This sort of defect wasn't checked systematically, but donors' levels deeper than 0.1 eV were 0.4 eV from measured ones on average, and anion vacancies' 0.6 eV; formation energies were 0.5 eV off for Schottky and Frenkel pairs, nearly all in halides, and a like calculation of neutral oxygen vacancies was 0.8 eV off."}}, "run_times": {"this_property": ["Our DFT code, r²SCAN single point (18 atoms, 24 k-points): 12 s on 4 vCPUs (AMD EPYC).", "Our DFT code, HSE06 single point with band energies (18 atoms, 54 k-points, bands at 2 k-points): 2.9 min on 16 vCPUs (AMD EPYC).", "Our DFT code, r²SCAN single point with band energies (18 atoms, 54 k-points, bands at 4 k-points): 13 s on 4 vCPUs (AMD EPYC).", "Our DFT code, r²SCAN DFPT permittivity and Born charges with their ground state (18 atoms, 36 k-points): 2.4 min on 16 vCPUs (AMD EPYC).", "Our DFT code, r²SCAN DFPT Γ-point phonons with their ground state (18 atoms, 36 k-points): 11 min on 16 vCPUs (AMD EPYC).", "pydefect, finite-size charge corrections, 8 runs: 2 to 3 s each on 4 vCPUs, summing to 17 s.", "Its runs, timed or not, include those on the perfect crystal, and any on an element, but not those behind its hull of competing phases."]}}